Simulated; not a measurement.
{"title": "Br* + H* → HBr(g), at two bonded surface atoms (Ge–Br and Sn–H) on otherwise H-covered Ge(110)", "sort": "recombinative desorption", "process": "epitaxy on Ge from the vapour, or its doping, pretreatment or contamination", "equation": "Br* + H* → HBr(g)", "surface": "H-covered Ge(110): unreconstructed. Each dangling bond bears H, except at the reacting site. The site is two bonded surface atoms (Ge and Sn), of which the first bears Br and the second H. In the equation, * marks a group on the surface.", "series": [{"series": "recombinative desorption, as the reaction changes (crystal: Ge; face: (110); cover of the other sites: H; site: two bonded surface atoms; site's atoms: Ge and Sn)", "what_changes": "the reaction", "here": "Br* + H* → HBr(g), at two bonded surface atoms (Ge–Br and Sn–H)"}, {"series": "recombinative desorption, as the site's atoms change (reaction: Br* + H* → HBr(g); crystal: Ge; face: (110); cover of the other sites: H; site: two bonded surface atoms)", "what_changes": "the site's atoms", "here": "at two bonded surface atoms (Ge–Br and Sn–H)"}, {"series": "recombinative desorption, as the face changes (reaction: Br* + H* → HBr(g); crystal: Ge; cover of the other sites: H; site's atoms: Ge and Sn)", "what_changes": "the face", "here": "(110), at two bonded surface atoms (Ge–Br and Sn–H)"}, {"series": "recombinative desorption, as the site changes (reaction: Br* + H* → HBr(g); crystal: Ge; face: (110); cover of the other sites: H; site's atoms: Ge and Sn)", "what_changes": "the site", "here": "at two bonded surface atoms (Ge–Br and Sn–H)"}], "method": {"slab": "The slab has 5 atomic layers, and was built at the bulk's r²SCAN+rVV10 lattice constants. Its lowest layer is held, as is the underside's ending of H. The top's reconstruction and cover were chosen, and weren't tested against others. For this record DFT relaxed all but the 24 held atoms of the slab's 84 (SnGe₅₉H₂₃Br), in a periodic cell of 12.00 by 11.31 Å at 90° (1.36 nm²) that is 25 Å high.", "dft": "Plane-wave PAW DFT in our DFT code, with a cutoff of 510 eV (around which the plane waves fade out), a 2×2 mesh of k-points shifted from Γ by 0.5 and 0.5 of a step, Gaussian smearing of 0.02 eV and a dipole correction. Each gas is one molecule in a box, at the same cutoff. Structures were converged on r²SCAN+rVV10's own forces, to 0.03 eV/Å unless a doubt says otherwise, by our optimiser, in which a learned potential only chooses the next point. Each energy is then a single point with a search for lower electronic states, magnetic ones included. The values in HSE06-D3(BJ), rev-vdW-DF2 and RPBE are such single points on r²SCAN+rVV10's structures, and not those methods' own minima or saddles. RPBE has no dispersion term, so can put a state that dispersion binds, as it does a large adsorbed molecule, far too high.", "search": "Paths were searched with the potential PET-MAD (PET-MAD-S 1.6, learned from r²SCAN without spin), with D3(BJ) added. From 3 choices of reacting atoms it relaxed 189 poses with the bonds half made, tried to climb from 3 of them to saddles, and drove the bonds from 20 other starts, and found 22 paths, repeats included. 2 of the lowest paths were then tried in DFT. The record gives one that runs downhill from the gas if there is one, and otherwise the lowest, preferring those without side reactions. Each saddle has a negative curvature in DFT, and was followed down on both sides. A lower path, or another reaction altogether, may exist.", "clusters": "A value “on a cluster” is the slab's in HSE06-D3(BJ), plus the named method's less HSE06-D3(BJ)'s on H13BrGe5Sn, which is cut from each structure around the reacting atoms, with H on its 10 cut bonds. A gas is its own cluster. Those runs are our DFT code's, all-electron and scalar-relativistic, with the functionals in x2c-TZVPPall with added diffuse functions, and with no counterpoise correction. CCSD(T) is on restricted Hartree–Fock orbitals, with a frozen core and frozen natural orbitals, in x2c-TZVPPall, and MP2 adds the step to x2c-QZVPPall with diffuse functions, without extrapolating. Whatever the cluster leaves out, such as most of a molecule's binding by dispersion, stays the hybrid's. As a test of the cut, the change from r²SCAN+rVV10 to HSE06-D3(BJ) in the barrier differs by 0.03 eV between cluster and slab, or 2% of that value.", "zero_point_terms": "They are harmonic, from the vibrations of 10 atoms at and around the reacting bonds, with all the others held. Each is for r²SCAN+rVV10's own states, and needn't suit a method whose value is between others.", "warnings": "The optimiser's points go through the program's interface for dynamics, which can warn of a trajectory's energy whenever the search jumps to an unrelated structure. A real change of electronic state at a given structure shows against its single point, and is then listed as a doubt."}, "known_errors": ["This sort of step missed our check against measurements. Against 6 measured barriers to the desorption of H₂ from Si, Ge and diamond, and of HCl and HBr from Ge, with zero-point terms added and the lowest of our mechanisms for each, r²SCAN+rVV10 was off by 0.33 eV on average (15% of their mean size), and too high in 4. On the same structures the error was 0.34 eV (15%) in HSE06-D3(BJ), 0.43 eV (19%) in rev-vdW-DF2, 0.49 eV (21%) in RPBE. Of 8 differences over 0.3 eV between those cases, r²SCAN+rVV10 had the right sign in 8, and was off by 0.63 eV (39%) on average. Most of the references rest on desorption peaks with an assumed prefactor, and are uncertain by about 15%. The largest misses, on diamond, are each for one mechanism. ", "In 94 random steps of this kind, a second search with two to four times the tries found a path more than 0.1 eV lower, or one with no barrier, in 6, where barriers averaged 1.0 eV. Six slower ones hadn't ended, and neither search can find a mechanism that wasn't among its routes.", "On our structures, mostly of non-metals, VASP's single points repeated 133 of r²SCAN+rVV10's barriers to 0.008 eV on average (1% of their mean size), and 159 reaction energies to 0.012 eV (1%). A finer k-mesh moved such values by under 0.01 eV on average (under 1%), and by 0.17 eV at most.", "Energies are electronic ones, extrapolated to no smearing, with no zero-point, thermal or entropy terms and no spin–orbit coupling. They hold for this slab and coverage, and the slab's size wasn't varied for this case."], "reacting_bonds": {"site_and_mechanism": "the two groups join and leave", "bonds_to_form": ["Br84–H83"], "bonds_to_break": ["Sn4–H83"], "pairs_that_the_search_drew_together": ["Ge8–H83"], "bonds_free_to_break_or_stay": ["Ge8–Br84"]}, "outcome": "One saddle was found on the path. The path's largest rise is from the surface before the step to the products apart.", "values": [{"quantity": "barrier", "definition": "The energy of the saddle less that of the surface before the step.", "eV": {"r²SCAN+rVV10": 1.68, "CCSD(T) on a cluster": 1.91, "HSE06-D3(BJ)": 1.77, "rev-vdW-DF2": 1.4, "RPBE": 1.41, "ωB97M-V on a cluster": 2.01}, "agreement": "The slab's 3 methods with dispersion span 0.37 eV, or 22% of r²SCAN+rVV10's value.", "zero_point_term_to_add_eV": {"r²SCAN+rVV10": -0.08}}, {"quantity": "reverse barrier", "definition": "The energy of the saddle less that of the path's end.", "eV": {"r²SCAN+rVV10": 0.14, "CCSD(T) on a cluster": 0.36, "HSE06-D3(BJ)": 0.24, "rev-vdW-DF2": 0.23, "RPBE": 0.27, "ωB97M-V on a cluster": 0.39}, "agreement": "The slab's 3 methods with dispersion span 0.10 eV, or 71% of r²SCAN+rVV10's value.", "zero_point_term_to_add_eV": {"r²SCAN+rVV10": -0.06}}, {"quantity": "largest rise", "definition": "Each method's own largest rise from one state to a later one, between the reactants and the products, among the states that it calculated. In r²SCAN+rVV10 it's from the surface before the step to the products apart.", "eV": {"r²SCAN+rVV10": 1.84, "CCSD(T) on a cluster": 1.91, "HSE06-D3(BJ)": 1.91, "rev-vdW-DF2": 1.41, "RPBE": 1.41, "ωB97M-V on a cluster": 2.01}, "agreement": "The slab's 3 methods with dispersion span 0.50 eV, or 27% of r²SCAN+rVV10's value.", "zero_point_term_to_add_eV": {"r²SCAN+rVV10": -0.05}}, {"quantity": "reaction energy", "definition": "The energy of the products apart less that of the surface before the step. It's negative where the step releases energy. The surface after is the lowest of 3 relaxed forms.", "eV": {"r²SCAN+rVV10": 1.84, "CCSD(T) on a cluster": 1.86, "HSE06-D3(BJ)": 1.91, "rev-vdW-DF2": 1.41, "RPBE": 0.98, "ωB97M-V on a cluster": 1.99}, "agreement": "The slab's 3 methods with dispersion agree on the sign, and span 0.50 eV, or 27% of r²SCAN+rVV10's value. RPBE, without dispersion, has the same sign as r²SCAN+rVV10.", "zero_point_term_to_add_eV": {"r²SCAN+rVV10": -0.05}}, {"quantity": "reaction energy before anything leaves", "definition": "The energy of the path's end less that of the surface before the step.", "eV": {"r²SCAN+rVV10": 1.54, "CCSD(T) on a cluster": 1.55, "HSE06-D3(BJ)": 1.53, "rev-vdW-DF2": 1.18, "RPBE": 1.14, "ωB97M-V on a cluster": 1.62}, "agreement": "The slab's 3 methods with dispersion agree on the sign, and span 0.36 eV, or 23% of r²SCAN+rVV10's value. RPBE, without dispersion, has the same sign as r²SCAN+rVV10.", "zero_point_term_to_add_eV": {"r²SCAN+rVV10": -0.01}}, {"quantity": "desorption energy of what leaves", "definition": "The energy of the products apart less that of the path's end. It includes the surface's relaxation afterwards, and no barrier to it was searched for.", "eV": {"r²SCAN+rVV10": 0.3, "CCSD(T) on a cluster": 0.31, "HSE06-D3(BJ)": 0.38, "rev-vdW-DF2": 0.23, "RPBE": -0.16, "ωB97M-V on a cluster": 0.37}, "agreement": "The slab's 3 methods with dispersion agree on the sign, and span 0.15 eV, or 50% of r²SCAN+rVV10's value. RPBE, without dispersion, has the opposite sign to r²SCAN+rVV10.", "zero_point_term_to_add_eV": {"r²SCAN+rVV10": -0.03}}], "rate_constants": {"about": "log₁₀ of rates in s⁻¹ over one saddle at one site, by harmonic transition-state theory. Each takes its method's energies, and r²SCAN+rVV10's quantum vibrations of the atoms that the zero-point terms cover, with those under 50 cm⁻¹ raised to that. The spread is that of the methods with dispersion. It isn't the whole error, since tunnelling, other paths, anharmonic motion and the other atoms' entropy are left out. None is given where a barrier is too low for the theory, or from a molecule that the method binds by under 3kT. They haven't been checked against measurements, and aren't rates of growth or etching.", "tables": [{"of": "From the surface before the step over the saddle. The products lie above this saddle, so the whole step can be far slower.", "rates": [{"celsius": 300, "log10_per_second": {"r²SCAN+rVV10": -1.3, "CCSD(T) on a cluster": -3.3, "HSE06-D3(BJ)": -2.1, "rev-vdW-DF2": 1.2, "RPBE": 1.1, "ωB97M-V on a cluster": -4.2}, "spread_in_decades": 5.4}, {"celsius": 400, "log10_per_second": {"r²SCAN+rVV10": 0.9, "CCSD(T) on a cluster": -0.9, "HSE06-D3(BJ)": 0.2, "rev-vdW-DF2": 2.9, "RPBE": 2.9, "ωB97M-V on a cluster": -1.6}, "spread_in_decades": 4.5}, {"celsius": 500, "log10_per_second": {"r²SCAN+rVV10": 2.5, "CCSD(T) on a cluster": 0.9, "HSE06-D3(BJ)": 1.8, "rev-vdW-DF2": 4.2, "RPBE": 4.2, "ωB97M-V on a cluster": 0.3}, "spread_in_decades": 3.9}]}, {"of": "Backwards from the path's end over the saddle. The molecule can desorb instead, so this doesn't rank gases by how readily they react.", "rates": [{"celsius": 300, "log10_per_second": {"r²SCAN+rVV10": 10.8, "CCSD(T) on a cluster": 8.8, "HSE06-D3(BJ)": 9.9, "rev-vdW-DF2": 10.1, "RPBE": null, "ωB97M-V on a cluster": 8.6}, "spread_in_decades": 2.2}, {"celsius": 400, "log10_per_second": {"r²SCAN+rVV10": 10.9, "CCSD(T) on a cluster": 9.2, "HSE06-D3(BJ)": 10.1, "rev-vdW-DF2": 10.3, "RPBE": null, "ωB97M-V on a cluster": 9.0}, "spread_in_decades": 1.9}, {"celsius": 500, "log10_per_second": {"r²SCAN+rVV10": 11.0, "CCSD(T) on a cluster": 9.5, "HSE06-D3(BJ)": 10.3, "rev-vdW-DF2": 10.4, "RPBE": null, "ωB97M-V on a cluster": 9.3}, "spread_in_decades": 1.7}]}]}, "states": {"about": "All of these are r²SCAN+rVV10's, unless a key names another method. An atom's number is its place in the cell, and a bonded neighbour is any atom within about 1.3 times the sum of the covalent radii, which at a saddle can be a mere contact. Energies count from the surface before the step, with any arriving gas far away. An imaginary wavenumber is from DFT's curvature along a direction that the optimiser's model gave, so its size is a lower limit. Stiff vibrations are the harmonic ones above 1300 cm⁻¹, of the atoms around the reacting bonds alone. Bader's charges are left out where their basins were doubtful, and on a slab with covalent bonds between like atoms, where their signs can mislead. Löwdin's are on another scale, and are too positive by the electrons that their orbitals miss, as their mean shows. A slab's gap and edges are those of the whole thin slab at its k-points, surface states and underside included, so they aren't the material's own. Those points omit Γ, so they can overstate even the slab's gap, and serve only to compare states. Where a molecule has no bound empty level, its LUMO is a state of its box. The dipole is the whole cell's, and is positive where its positive end is on top.", "in_order": [{"state": "the surface before the step", "is": "a minimum", "energy_eV": 0.0, "lengths_Å": {"Br84–H83": 4.35, "Sn4–H83": 1.72, "Ge8–H83": 3.59, "Ge8–Br84": 2.36}, "stiff_vibrations_per_cm": [1860, 2051, 2054], "bonded_neighbours_Å": {"Sn4": "H83 1.72, Ge7 2.58, Ge8 2.59, Ge16 2.61", "Ge8": "Br84 2.36, Ge5 2.41, Ge20 2.45, Sn4 2.59", "H83": "Sn4 1.72", "Br84": "Ge8 2.36"}, "loewdin_charges_e": {"Sn4": 0.34, "Ge8": 0.17, "H83": -0.07, "Br84": -0.23, "mean of all atoms": 0.03}, "gap_eV": {"r²SCAN+rVV10": 2.08, "HSE06-D3(BJ)": 2.44}, "band_edges_from_the_vacuum_eV": {"r²SCAN+rVV10": {"highest_filled": -5.19, "lowest_empty": -3.11}, "HSE06-D3(BJ)": {"highest_filled": -5.36, "lowest_empty": -2.92}}, "dipole_e_Å": -0.18}, {"state": "the path's start", "is": "a minimum", "energy_eV": 0.0, "lengths_Å": {"Br84–H83": 4.35, "Sn4–H83": 1.72, "Ge8–H83": 3.59, "Ge8–Br84": 2.36}}, {"state": "the saddle", "is": "a saddle", "energy_eV": 1.68, "lengths_Å": {"Br84–H83": 1.62, "Sn4–H83": 2.18, "Ge8–H83": 2.63, "Ge8–Br84": 2.71}, "angles_deg": {"Sn4–H83–Br84": 137, "Ge8–Br84–H83": 70}, "imaginary_wavenumber_per_cm": 230, "stiff_vibrations_per_cm": [2020, 2043], "bonded_neighbours_Å": {"Sn4": "H83 2.18, Ge8 2.63, Ge7 2.64, Ge16 2.69", "Ge8": "Ge20 2.42, Ge5 2.42, Sn4 2.63, Br84 2.71", "H83": "Br84 1.62, Sn4 2.18", "Br84": "H83 1.62, Ge8 2.71"}, "loewdin_charges_e": {"Sn4": 0.06, "Ge8": 0.15, "H83": 0.12, "Br84": -0.05, "mean of all atoms": 0.03}, "gap_eV": {"r²SCAN+rVV10": 1.51, "HSE06-D3(BJ)": 1.9}, "dipole_e_Å": -0.02}, {"state": "the path's end", "is": "a minimum", "energy_eV": 1.54, "lengths_Å": {"Br84–H83": 1.43, "Sn4–H83": 3.48, "Ge8–H83": 3.24, "Ge8–Br84": 3.11}, "stiff_vibrations_per_cm": [2004, 2032, 2548], "bonded_neighbours_Å": {"Sn4": "Ge8 2.63, Ge7 2.67, Ge16 2.75", "Ge8": "Ge5 2.42, Ge20 2.44, Sn4 2.63", "H83": "Br84 1.43", "Br84": "H83 1.43"}, "loewdin_charges_e": {"Sn4": 0.06, "Ge8": 0.11, "H83": 0.21, "Br84": -0.01, "mean of all atoms": 0.03}, "gap_eV": {"r²SCAN+rVV10": 1.23, "HSE06-D3(BJ)": 1.58}, "dipole_e_Å": 0.15}, {"state": "the surface after the step", "is": "a minimum", "stiff_vibrations_per_cm": [2011, 2038], "bonded_neighbours_Å": {"Sn4": "Ge8 2.62, Ge7 2.68, Ge16 2.79", "Ge8": "Ge5 2.42, Ge20 2.43, Sn4 2.62"}, "loewdin_charges_e": {"Sn4": 0.12, "Ge8": 0.1, "mean of all atoms": 0.03}, "gap_eV": {"r²SCAN+rVV10": 1.0, "HSE06-D3(BJ)": 1.34}, "band_edges_from_the_vacuum_eV": {"r²SCAN+rVV10": {"highest_filled": -4.98, "lowest_empty": -3.98}, "HSE06-D3(BJ)": {"highest_filled": -5.12, "lowest_empty": -3.78}}, "dipole_e_Å": -0.03}, {"state": "the leaving gas", "is": "a molecule of HBr", "lengths_Å": {"Br84–H83": 1.42}, "stiff_vibrations_per_cm": [2637], "bonded_neighbours_Å": {"H83": "Br84 1.42", "Br84": "H83 1.42"}, "loewdin_charges_e": {"H83": 0.22, "Br84": -0.14, "mean of all atoms": 0.04}, "homo_lumo_gap_eV": {"r²SCAN+rVV10": 6.8, "HSE06-D3(BJ)": 7.32}}]}, "structures": {"about": "Positions in Å of the reacting groups and the atoms that hold them, with the vacuum along +z. The slab is periodic in its plane, so two bonded atoms may be printed a cell apart. The minima and saddles are r²SCAN+rVV10's.", "the path's start": "Sn4 1.95 4.19 15.39; Ge5 6.05 4.23 15.19; Ge7 -0.12 5.73 15.25; Ge8 4.09 5.64 15.19; Ge16 1.99 2.77 13.20; Ge20 4.01 7.11 13.23; H83 1.99 3.21 16.80; Br84 4.20 6.94 17.16", "the saddle": "Sn4 1.96 3.98 15.71; Ge5 6.03 4.26 15.14; Ge7 -0.01 5.68 15.25; Ge8 3.96 5.49 14.91; Ge16 1.98 2.79 13.30; Ge20 4.02 7.17 13.18; H83 3.00 5.03 17.31; Br84 3.87 6.38 17.46", "the path's end": "Sn4 1.89 3.89 15.88; Ge5 5.98 4.25 15.13; Ge7 -0.02 5.65 15.26; Ge8 3.85 5.37 14.92; Ge16 2.04 2.89 13.32; Ge20 3.98 7.09 13.21; H83 3.55 6.01 18.08; Br84 4.37 7.02 17.50"}, "run_times": ["relaxations with the learned potential PET-MAD and D3(BJ) (84 atoms): 21 s on 8 vCPUs (Intel Xeon).", "search for the step's paths with the learned potential PET-MAD and D3(BJ) (84 atoms): 1,123 s on 16 vCPUs (Intel Xeon).", "r²SCAN+rVV10 relaxation in our DFT code, with the learned potential PET-MAD choosing the steps, 4 runs (82 to 84 atoms): 62 to 203 s each on 16 vCPUs (AMD EPYC, Intel Xeon).", "r²SCAN+rVV10 single point in our DFT code, with a search for lower electronic states, 8 runs (82 to 84 atoms): 98 to 681 s each on 16 vCPUs (AMD EPYC, Intel Xeon).", "r²SCAN+rVV10 search for saddles and their ends in our DFT code, with the learned potential PET-MAD choosing the steps (84 atoms): 635 s on 16 vCPUs (AMD EPYC).", "r²SCAN+rVV10 relaxation of a molecule in our DFT code, with the learned potential PET-MAD choosing the steps (2 atoms): 28 s on 8 vCPUs (Intel Xeon).", "r²SCAN+rVV10 single point of a molecule in our DFT code, with a search for lower electronic states (2 atoms): 16 s on 8 vCPUs (AMD EPYC).", "rev-vdW-DF2 single point of a molecule in our DFT code, with a search for lower electronic states (2 atoms): 17 s on 8 vCPUs (AMD EPYC 9755).", "RPBE single point of a molecule in our DFT code, with a search for lower electronic states (2 atoms): 6 s on 8 vCPUs (AMD EPYC).", "HSE06-D3(BJ) single point of a molecule in our DFT code, with a search for lower electronic states (2 atoms): 12 s on 8 vCPUs (AMD EPYC).", "rev-vdW-DF2 single point in our DFT code, with a search for lower electronic states (84 atoms): 114 s on 16 vCPUs (AMD EPYC).", "RPBE single point in our DFT code, with a search for lower electronic states (84 atoms): 94 s on 16 vCPUs (AMD EPYC).", "HSE06-D3(BJ) single point in our DFT code, with a search for lower electronic states (84 atoms): 22 s on one H100.", "rev-vdW-DF2 single points on 3 structures in our DFT code, with a search for lower electronic states (84 atoms): 484 s on 16 vCPUs (AMD EPYC 9755).", "RPBE single points on 3 structures in our DFT code, with a search for lower electronic states (84 atoms): 363 s on 16 vCPUs (AMD EPYC).", "HSE06-D3(BJ) single points on 3 structures in our DFT code, with a search for lower electronic states (84 atoms): 66 s on one H100.", "r²SCAN+rVV10 force constants by finite differences in our DFT code, 4 runs (82 to 84 atoms): 1,037 to 2,573 s each on 16 vCPUs (AMD EPYC, AMD EPYC 9755, Intel Xeon).", "r²SCAN+rVV10 force constants by finite differences in our DFT code (2 atoms): 32 s on 8 vCPUs (AMD EPYC 9755).", "single points of a molecule or a capped cluster in HSE06-D3(BJ), ωB97M-V, r²SCAN+rVV10, in a triple-zeta basis, in our DFT code, 5 runs (2 to 20 atoms): 9 to 70 s each on 8 vCPUs (AMD EPYC 9755, Intel Xeon).", "CCSD(T) of a molecule or a capped cluster in a triple-zeta basis, with MP2 in a quadruple-zeta one, in our DFT code, 4 runs (18 to 20 atoms): 86 to 197 s each on 32 vCPUs (AMD EPYC).", "CCSD(T) of a molecule or a capped cluster in a triple-zeta basis, with MP2 in a quadruple-zeta one, in our DFT code (2 atoms): 9 s on 8 vCPUs (Intel Xeon)."]}